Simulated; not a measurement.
{"formula": "PbGe4O9", "space_group": "P321", "property": "elastic stiffness", "method": {"name": "r²SCAN, from the stresses under small strains with the atoms relaxed, at 0 K", "program": "dft", "known_error": "In our tests of r²SCAN on semiconductors and insulators without moments, the bulk modulus was typically 6% from the measured one (167 crystals), and the shear modulus 4%, mostly too high (57)."}, "notes": ["The values leave out spin–orbit coupling.", "The remaining notes are on the crystal's structure and ground state.", "The gap in r²SCAN is typically 20 to 30% too narrow, by our tests.", "With spin–orbit coupling a gap in r²SCAN is usually too narrow, so it needn't be nearer the real one than the gap without."], "caution": "Some of these results are doubtful; see the notes after them.", "values": {"bulk_modulus_GPa": null, "shear_modulus_GPa": null, "young_modulus_GPa": null, "poisson_ratio": null, "elastically_stable": null, "elastic_constants_GPa": null, "density_g_per_cm3": 5.93}, "measured": ["Measured on PbGe4O9 (otjisumeite): density 5.77 g/cm³ (single crystal, calculated from X-ray cell)."], "structure": {"cell": {"a": 11.427, "c": 4.765}, "sites": [["Pb", "3e", 0.3263, 0, 0], ["Ge", "1a", 0, 0, 0], ["Ge", "2d", "1/3", "2/3", 0.1113], ["Ge", "3f", 0.8196, 0, 0.5], ["Ge", "6g", 0.1493, 0.6587, 0.6021], ["O", "3f", 0.5124, 0, 0.5], ["O", "6g", 0.0608, 0.1537, 0.2374], ["O", "6g", 0.1084, 0.7837, 0.7065], ["O", "6g", 0.1803, 0.5793, 0.882], ["O", "6g", 0.2501, 0.5115, 0.333]], "relaxed_in": "r²SCAN", "starting_structure": "a measured one from the Crystallography Open Database"}, "ground_state": {"method": "r²SCAN", "program": "dft", "energy_above_hull_meV_per_atom": 23, "magnetic_order": "none"}, "notes_on_the_results": {"notes": ["A strain of about 1% moves atoms by up to 0.17 Å, too far for the stresses to be taken as linear in it, so there are no reliable elastic constants. The crystal is very soft along that motion, or unstable. Atoms of the site Pb move furthest, one of them roughly along [12−2], under the strain ε₃ = +1%, ε₄ = +0.7%, ε₅ = −1.3% (x along a and y in the plane of a and b).", "A linear fit to the stresses all the same gives, in GPa, C₁₁ = 129, C₁₂ = 87.4, C₁₃ = 66.8, C₃₃ = 201, C₄₄ = 30.0, C₁₄ = 16.8 (atoms relaxed under strains of about 1%, x along a and y in the plane of a and b). Hill's mean of those gives a bulk modulus of 99.3 GPa and a shear modulus of 24.0 GPa. These numbers may be far off, and don't count as results.", "The remaining notes are on the crystal's structure and ground state.", "The ground state's band edges weren't searched for again with spin–orbit coupling, so its gap with that may be too wide."]}, "run_times": {"this_property": ["r²SCAN relaxation in a fixed cell for the elastic constants, 4 runs (42 atoms, 45 k-points, 7 steps): 97 s to 2.5 min each on 16 vCPUs (Intel Xeon), summing to 8.9 min."]}}